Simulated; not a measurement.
{"formula": "GeTe", "space_group": "Fm-3m", "property": "the electronic and static permittivities, Born charges and optical vibrations at Γ", "method": {"name": "the dielectric response, starting from the crystal as relaxed in r²SCAN+D4", "program": "our DFT code", "as_run": ["Our DFT code calculated the response to a field by perturbation theory in r²SCAN, and the vibrations at Γ from displacements in r²SCAN+D4, for the relaxed crystal."], "in_general": "Perturbation theory gives the electronic permittivity and, except in most magnets, the Born charges. Where it can't take the ground state's functional, another stands in. Harmonic vibrations give the ions' part. Against measurements, r²SCAN's electronic permittivity was typically 5% off (HSE06's 2%), at worst 31% high or 66% low, and the top frequency 3%. Across 120 crystals, r²SCAN's static permittivity was typically 4% off below 20, and 21% above. Our DFT code gives the electrons' response and force constants. A repeat uses VASP. Our own scripts take slopes where runs give only forces or Berry phases, impose symmetry and sum rules, find the modes, and apply Gonze and Lee's formulas.", "caveats": ["In our tests r²SCAN's ε∞ was 7% above measurement in GaAs, but 29% in Cu₂O, whose band edge has d states.", "At room temperature the crystal is rhombohedral, so a measurement may be of that form and not of this one."]}, "notes": ["Our DFT code calculated the response to a field by perturbation theory in r²SCAN, and the vibrations at Γ from displacements in r²SCAN+D4, for the relaxed crystal."], "caution": "Some of these results are doubtful; see the notes after them.", "structure": {"cell": {"a": 5.949}, "sites": [["Ge", "4a", 0, 0, 0], ["Te", "4b", 0.5, 0.5, 0.5]], "relaxed_in": "r²SCAN+D4", "starting_structure": "a calculated one from the Materials Project"}, "values": {"electronic_permittivity": null, "static_permittivity": null, "refractive_index": null, "birefringence": null, "lowest_optical_vibration_at_Γ_in_cm⁻¹": null, "highest_vibration_at_Γ_without_the_longitudinal_shift_in_cm⁻¹": null, "highest_vibration_at_Γ_with_the_longitudinal_shift_in_cm⁻¹": null}, "notes_on_the_results": {"notes": ["This tool's values are printed only as calculated, and are too unsure to count as results. In r²SCAN+D4 the least direct gap is only 0.13 eV, which is under the limit that we set for relying on the response to a field.", "Electronic permittivity ε∞, with the ions held: 97.40. Well below the gap and above the vibrations, the mean gives a refractive index of 9.869. In r²SCAN, whose gaps are usually too narrow, the least direct gap is only 0.13 eV, so the index and the figures that follow from it may be too large. In our tests r²SCAN's ε∞ was 7% above measurement in GaAs, but 29% in Cu₂O, whose band edge has d states.", "Born charges in e, as means over directions: Ge +10.69, Te −10.69.", "The static permittivity is too unsure to count as a result. A vibration at Γ is imaginary, at 120i cm⁻¹, so in r²SCAN+D4 the crystal would distort, unless zero-point motion or heat holds it. The ions' response holds only at a minimum. Moving the atoms along the vibration at 120i cm⁻¹ would lower the space group to I4mm, R3m or Imm2, or further, depending on how its components are combined. From the electrons and the real vibrations alone, the static permittivity would be 97.4.", "Optical vibrations at Γ, without the longitudinal shift, in cm⁻¹: 120i* (×3). Those marked * are infrared-active. With the field that a long polar wave brings, the highest frequency in any direction is 97 cm⁻¹."], "on_the_method": {"caveats": ["This tool's values are printed only as calculated, and are too unsure to count as results.", "In r²SCAN, whose gaps are usually too narrow, the least direct gap is only 0.13 eV, so the index and the figures that follow from it may be too large.", "The static permittivity is too unsure to count as a result. A vibration at Γ is imaginary, at 120i cm⁻¹, so in r²SCAN+D4 the crystal would distort, unless zero-point motion or heat holds it."]}}, "run_times": {"this_calculation": ["Our DFT code, r²SCAN+D4 finite-difference Γ-point phonons with their ground state (2 atoms, 9×9×9 k-mesh): 9 s on 4 vCPUs (Intel Xeon).", "Our DFT code, r²SCAN DFPT permittivity and Born charges with their ground state (2 atoms, 9×9×9 k-mesh, 18×18×18 non-uniform k-mesh for the field's response in a reduced basis): 2.4 min on 4 vCPUs (Intel Xeon).", "Together these used 10 vCPU-minutes."]}}